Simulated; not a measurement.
{"formula": "BaCu2(PO4)2·H2O", "space_group": "P2_12_12_1", "property": "orbital make-up of the electronic states", "method": {"name": "r²SCAN+U (U = 3 eV on Cu), with Löwdin's projections of the states", "program": "our DFT code", "known_error": "In our tests on eleven compounds of Cr to Ni, VASP's U, which acts on other orbitals than our DFT code's, gave the d states 1 to 9 points more of the valence edge, in one made the lowest empty state another band's, and moved the d states' centre up by up to 0.4 eV and the anion's p down by up to 0.6 in the five where those were compared, while another choice of orbitals often changes a share by 10 to 60% of itself."}, "notes": ["Our DFT code projects the states on free atoms' orbitals, made orthogonal by Löwdin's method, and our own script averages over energy, so counts and shares are approximate.", "A shell's centre is the mean energy of the middle 80% of its filled states, over all its element's atoms, and its marks are the means around their 10% and 90% points. Its count includes its share of the bonds, so a formally empty shell has one too.", "What a shell has below the lowest energy that is counted, as in the 2s bands of N, O and F, is left out, so its count can be short.", "Energies are from the valence-band top, and states are counted down to −12 eV, or −17 for Ba 5p. A shell may have gaps between its marks, so its centre is a mean and needn't be a level. Weight in a distant band can pull a mark far out, and the centre too.", "The U lowers the filled states of the shell that it acts on and raises the empty ones, so these figures depend on its size.", "The shares of the highest filled and the lowest empty state are means over any states that are degenerate with them. Those within 0.3 eV can differ, since a flatter band nearby can outweigh that state.", "The rest of the states lies in shells that aren't named, such as most elements' outer s, or in no orbital, as between the atoms. Most metals' empty p shells aren't projected on, so their neighbours' counts and shares take in part of that weight.", "The empty d shell of Ba is projected on for the shares, and not for the counts.", "The d shell of Ba is wide enough to take in part of the neighbours' states, so its weight in the filled states can be too high.", "These states are calculated without spin–orbit coupling, which would split Ba 5p.", "The remaining notes are on the crystal's structure and ground state.", "In our tests on ten oxides and oxychlorides of divalent Cu, the gap in r²SCAN with a U missed measured ones by 0.4 eV on average, and was from 1.0 too narrow to 0.4 too wide.", "r²SCAN+U can choose the wrong magnetic order, or give one to a crystal that really has none."], "caution": "The crystal's structure or ground state is in some doubt; see the notes after the results.", "structure": {"cell": {"a": 5.17, "b": 9.733, "c": 14.612}, "sites": [["Ba", "4a", 0.0053, 0.0221, 0.4639], ["Cu", "4a", 0.0226, 0.7509, 0.2608], ["Cu", "4a", 0.1043, 0.9869, 0.7193], ["H", "4a", 0.0151, 0.0814, 0.0867], ["H", "4a", 0.1412, 0.4818, 0.3514], ["P", "4a", 0.0158, 0.7759, 0.8667], ["P", "4a", 0.0217, 0.6969, 0.6228], ["O", "4a", 0.0058, 0.3536, 0.8762], ["O", "4a", 0.0107, 0.0412, 0.1484], ["O", "4a", 0.0207, 0.1356, 0.9711], ["O", "4a", 0.0519, 0.8221, 0.9642], ["O", "4a", 0.0577, 0.6188, 0.8601], ["O", "4a", 0.1909, 0.1338, 0.8107], ["O", "4a", 0.2104, 0.3474, 0.1597], ["O", "4a", 0.2276, 0.8451, 0.8037], ["O", "4a", 0.2486, 0.6788, 0.1688]], "relaxed_in": "r²SCAN+U (U = 3 eV on Cu)", "starting_structure": "a measured one from the Crystallography Open Database"}, "values": {"filled_shells": {"Ba 5p": {"electrons_per_atom": 6.0, "centre_eV": -10.24, "lower_mark_eV": -10.3, "upper_mark_eV": -9.1}, "Cu 3d": {"electrons_per_atom": 9.2, "centre_eV": -3.26, "lower_mark_eV": -5.5, "upper_mark_eV": -1.4}, "H 1s": {"electrons_per_atom": 0.4, "centre_eV": -7.33, "lower_mark_eV": -8.3, "upper_mark_eV": -4.6}, "P 3p": {"electrons_per_atom": 1.1, "centre_eV": -5.06, "lower_mark_eV": -6.9, "upper_mark_eV": -2.3}, "O 2p": {"electrons_per_atom": 5.1, "centre_eV": -3.06, "lower_mark_eV": -6.9, "upper_mark_eV": -0.6}}, "shares_within_0.3_eV_of_the_valence_band_top_percent": {"O 2p": 84, "Cu 3d": 12, "Ba 5d": 1, "the rest": 2}, "shares_within_0.3_eV_of_the_conduction_band_bottom_percent": {"Cu 3d": 69, "O 2p": 25, "P 3p": 1, "the rest": 5}, "shares_of_the_highest_filled_state_percent": {"O 2p": 88, "Cu 3d": 10, "the rest": 2}, "shares_of_the_lowest_empty_state_percent": {"Cu 3d": 70, "O 2p": 22, "P 3p": 1, "Ba 5d": 1, "the rest": 7}}, "ground_state": {"method": "r²SCAN+U", "program": "our DFT code", "energy_above_hull_meV_per_atom": 0, "magnetic_order": "antiferromagnetic"}, "notes_on_the_results": {"notes": ["The highest energy at which Ba 5p holds most of the states is −10.17 eV, and the next band begins 1.40 eV above that.", "The remaining notes are on the crystal's structure and ground state.", "The electrons with a U may settle in several states, and this is the lowest that a search found in this cell."]}, "run_times": {"this_property": ["Our DFT code, r²SCAN+U single point with density of states, 2 runs (128 atoms, 3×3×3 k-mesh, 144-point k-mesh for the density of states, spin-polarised): 54 to 62 min each on 16 vCPUs (AMD EPYC).", "Of these, the runs added for the analysis of the shells (methods run: r²SCAN+U) used 14 vCPU-hours.", "Of these, the runs added for the analysis of the band edges (methods run: r²SCAN+U) used 16 vCPU-hours.", "A calculation may also rest on runs that weren't added for it."]}}